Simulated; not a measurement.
{"film": "amorphous InGaZnO₄ of low density (4.75 g/cm³)", "defect": "one added H", "method": "Plane-wave PAW DFT in VASP 6.6.1, with the potentials In_d, Ga_d_GW, Zn, O and H, at 450 eV, in a periodic amorphous cell of about 72 metal atoms, made self-consistent at the one k-point (¼, ¼, ¼). Each run begins with a rough one in PBEsol, which in a charged cell gives a BRMIX warning, as it starts from neutral atoms. Every run is a single point at a structure that r²SCAN relaxed in our DFT code, in a cell that a learned potential had quenched. A defect's structure is a minimum from a search about one site. It needn't be the lowest there, nor its charge the stable one. The cell has one defect for about 100 O, and a uniform background cancels any charge. Its O are matched to the perfect film's by the least movement, which also names any vacant site, and a distance from the defect is from the nearest of that site and its H. The O K edge is the absorption of X-rays by one O's 1s electron, in the dipole approximation, as the mean of three polarisations. The cell is made self-consistent, without spin, with a whole 1s electron or half of one taken from that O and from the cell, in the meta-GGA r²SCAN or LAK. With that density held, the empty levels are found at four special k-points. A line's energy is its level, plus the cost in total energy of the whole hole in the same functional, plus one constant for each method, which puts crystalline ZnO's highest peak at 537.6 eV, the median of seven published spectra, which span 1.1 eV. Lines are Gaussians, 1 eV wide at half height, and there are no vibrations or excitations of a second electron. Everything is for 528 to 548 eV. The edge is where the cross-section first reaches 0.25 Mb, the mean energy is weighted by it, and a peak is a maximum that stands out by 3% of the highest. An initial-state shift is the depth of r²SCAN's 1s level with no hole, less the mean in the perfect cell. For that, the levels of the half of the atoms that lie furthest from the defect are aligned with the perfect cell's. The O is the hydroxyl's, or at a vacancy the one within 4 Å whose level the vacancy changes most, up or down. It's compared with the O at the same site of the perfect film. A film's spectrum would be the mean over all its O. The initial-state shifts aren't corrected for the charged defect's periodic images or background. In, Ga and Zn count as bonded to O within 2.65, 2.35 and 2.5 Å, and to H within 2.45, 2.2 and 2.25, and H to O within 1.3.", "film's_making": "The film is modelled by 8 cubic, periodic and stoichiometric cells of 168 atoms, with no surface and no hydrogen of their own. A learned potential cooled each from a melt, at 10 K/ps from 1,900 to 700 K, in a swollen box that it then released, which left it less dense, with wider voids. r²SCAN relaxed the cells to zero pressure, though a cube keeps a shear stress of about 1 GPa, and aged them: it put a vacancy (neutral, and +2) or a proton at each O, or a hydride beside each metal atom, relaxed, undid that and relaxed again, and kept any form that was over 0.04 eV lower with no O–O or metal–metal bond. A wider search can still find lower ones. A sputtered or ALD film isn't made so, and its structure may differ.", "known_errors": "At three sites in r²SCAN with a whole hole, a 3×3×3 mesh in place of the four k-points changed the cross-section by 1% on average, and moved the edge and peaks by at most 0.1 eV, though a faint peak can come or go. No larger cell was tried, and no second code has repeated a spectrum.", "lab_check": "Six measured peaks of crystalline β-Ga₂O₃, In₂O₃ and Mg(OH)₂ were compared with our nearest ones. On the scale that we had fixed beforehand, from the highest peaks of ZnO and MgO, r²SCAN's with a whole hole were 1.0 eV off on average, or 30% of the peaks' spacing, which misses our bar of 15%. That matched different peaks of MgO, so after seeing the spectra we set the scale here on ZnO alone. On it the miss is 0.5 eV (15%) with a whole hole in either functional, which is no fresh test. Half a hole does as well on the oxides, but gives no separate first peak in the hydroxide. The heights weren't checked, and we found no measured spectrum of a film like these or of a defect.", "series": "O K edges: added H atoms in amorphous InGaZnO₄ of low density (4.75 g/cm³)", "cell": {"name": "cell 3, site 119", "atoms_with_no_defect": "In24 Ga24 Zn24 O96", "side_Å": 13.65, "film's_density_g/cm³": 4.75}, "charge": "+1", "hydrogen_is": "a hydroxyl", "atoms_within_4_Å_of_the_defect_or_described_below,_by_their_numbers_in_this_cell,_xyz_in_Å": "H 168: 0.00 0.00 0.00; O 119: 0.80 0.56 -0.03; O 145: -0.42 -1.61 0.80; Zn 55: 0.11 2.05 1.26; In 8: 2.23 -1.04 -0.09; O 75: -1.74 1.58 0.86; Zn 69: 1.30 2.00 -1.38; Zn 63: 0.43 -1.43 2.49; Ga 42: -0.17 -3.14 -0.33; In 15: -2.51 -1.77 0.79; O 118: 2.34 -0.99 2.05; O 85: 0.05 3.25 -0.50; O 130: 2.35 -0.52 -2.27; O 115: 1.51 -2.83 -1.01; O 112: -1.78 -2.74 -1.14; In 11: -2.02 2.78 -0.83; Zn 54: 0.80 -0.16 -3.45; O 164: 1.35 1.98 2.67; O 76: 0.87 1.73 -3.21; O 83: -0.96 -0.85 -3.57; O 82: -2.88 -0.42 2.48; Ga 39: -3.29 1.22 1.76; O 90: 3.15 2.13 -0.98; O 150: -3.11 1.36 -2.03", "about_this_form": ["The film doesn't go back once this defect is undone, so its changes include a lasting rearrangement."], "O": "atom 119", "is": "a hydroxyl's O", "neighbours_(and_how_many_O_each_metal_has)": "Zn at 2.03 Å (4 O), Zn at 2.09 Å (4 O), In at 2.15 Å (5 O); H at 0.980 Å", "from_the_defect_Å": 0.98, "in_the_perfect_film": "Zn at 1.95 Å (4 O), Zn at 2.00 Å (4 O), Zn at 2.05 Å (4 O), In at 2.06 Å (6 O)", "moved_from_there_Å": 0.75, "initial-state_shift_in_r²SCAN_eV": 0.74, "of_which_the_change_from_the_perfect_film_eV": 1.04, "absorption_in_the_perfect_film": {"cross-section_in_Mb_at_every_0.5_eV_from_528_eV": {"r²SCAN, whole hole": "0.00 0.00 0.00 0.00 0.00 0.02 0.07 0.16 0.28 0.40 0.56 0.77 0.91 0.85 0.72 0.68 0.71 0.82 0.91 0.93 0.86 0.73 0.68 0.66 0.68 0.68 0.56 0.47 0.43 0.42 0.47 0.46 0.38 0.33 0.34 0.36 0.37 0.39 0.39 0.38 0.35", "r²SCAN, half a hole": "0.00 0.00 0.00 0.00 0.02 0.06 0.13 0.20 0.27 0.38 0.54 0.75 0.86 0.81 0.70 0.66 0.74 0.90 1.04 1.11 1.00 0.92 0.86 0.82 0.87 0.83 0.71 0.61 0.55 0.59 0.64 0.56 0.46 0.43 0.43 0.44 0.46 0.47 0.47 0.43 0.39", "LAK, whole hole": "0.00 0.00 0.00 0.00 0.01 0.03 0.09 0.19 0.30 0.42 0.60 0.82 0.88 0.74 0.64 0.65 0.73 0.83 0.88 0.89 0.81 0.69 0.64 0.63 0.66 0.63 0.52 0.44 0.41 0.42 0.45 0.43 0.36 0.33 0.34 0.36 0.38 0.40 0.39 0.37 0.34"}, "peaks_in_eV_(and_Mb)": {"r²SCAN, whole hole": "534.1 (0.92), 537.4 (0.93), 540.2 (0.69), 543.2 (0.48), 546.7 (0.39)", "r²SCAN, half a hole": "534.0 (0.87), 537.4 (1.11), 540.1 (0.87), 543.0 (0.64), 546.7 (0.47)", "LAK, whole hole": "533.8 (0.89), 537.3 (0.90), 540.1 (0.66), 543.1 (0.45), 546.5 (0.40)"}, "edge_eV": {"r²SCAN, whole hole": 531.88, "r²SCAN, half a hole": 531.84, "LAK, whole hole": 531.78}, "mean_energy_eV": {"r²SCAN, whole hole": 538.81, "r²SCAN, half a hole": 539.12, "LAK, whole hole": 538.76}}, "absorption_with_the_defect": {"cross-section_in_Mb_at_every_0.5_eV_from_528_eV": {"r²SCAN, whole hole": "0.00 0.00 0.00 0.00 0.00 0.00 0.00 0.00 0.01 0.05 0.12 0.23 0.34 0.50 0.75 0.93 0.96 0.92 0.88 1.02 1.26 1.35 1.29 1.10 0.87 0.69 0.60 0.56 0.56 0.56 0.54 0.49 0.45 0.41 0.36 0.32 0.31 0.34 0.37 0.39 0.40", "r²SCAN, half a hole": "0.00 0.00 0.00 0.00 0.00 0.00 0.00 0.01 0.03 0.08 0.14 0.21 0.29 0.41 0.55 0.64 0.77 0.77 0.62 0.62 0.85 1.14 1.43 1.52 1.29 1.09 0.98 0.90 0.85 0.80 0.74 0.70 0.64 0.54 0.46 0.41 0.42 0.43 0.44 0.46 0.50", "LAK, whole hole": "0.00 0.00 0.00 0.00 0.00 0.00 0.00 0.00 0.01 0.05 0.12 0.23 0.36 0.54 0.82 0.96 0.91 0.85 0.83 1.01 1.23 1.27 1.20 1.04 0.85 0.69 0.60 0.54 0.55 0.57 0.54 0.49 0.46 0.41 0.36 0.32 0.31 0.34 0.36 0.37 0.39"}, "peaks_in_eV_(and_Mb)": {"r²SCAN, whole hole": "535.9 (0.96), 538.5 (1.35)", "r²SCAN, half a hole": "536.2 (0.80), 539.4 (1.54)", "LAK, whole hole": "535.5 (0.96), 538.4 (1.28)"}, "edge_eV": {"r²SCAN, whole hole": 533.59, "r²SCAN, half a hole": 533.8, "LAK, whole hole": 533.57}, "mean_energy_eV": {"r²SCAN, whole hole": 539.6, "r²SCAN, half a hole": 540.33, "LAK, whole hole": 539.58}}, "change_from_the_perfect_film_eV": {"edge": {"r²SCAN, whole hole": 1.71, "r²SCAN, half a hole": 1.95, "LAK, whole hole": 1.8}, "mean energy": {"r²SCAN, whole hole": 0.79, "r²SCAN, half a hole": 1.21, "LAK, whole hole": 0.81}}, "run_times": ["r²SCAN ground state, with core levels and field gradients, in VASP, 2 runs (168 to 169 atoms): 928 to 954 s each on 16 vCPUs (AMD EPYC, Intel Xeon).", "r²SCAN single point with a core hole, and its absorption at that density, in VASP, 2 runs (168 to 169 atoms): 2,196 to 2,630 s each on 16 vCPUs (AMD EPYC).", "r²SCAN single point with half a core hole, and its absorption at that density, in VASP, 2 runs (168 to 169 atoms): 2,546 to 3,210 s each on 16 vCPUs (Intel Xeon).", "LAK single point with a core hole, and its absorption at that density, in VASP, 2 runs (168 to 169 atoms): 3,213 to 3,638 s each on 16 vCPUs (AMD EPYC).", "LAK ground state, with core levels and field gradients, in VASP, 2 runs (168 to 169 atoms): 839 to 1,030 s each on 16 vCPUs (AMD EPYC, Intel Xeon)."]}